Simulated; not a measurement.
{"formula": "TaMo3", "space_group": "Imma", "property": "plasma frequency and Fermi velocity", "method": {"name": "r²SCAN", "program": "The DFT code and BoltzTraP2 26.3.1", "known_error": "In our tests on 28 metals, its plasma frequencies missed the measured ones by 13% in the median and were mostly too high, most of all in the magnets Fe and FeSn, at 1.7 and 2.6 times the measured."}, "notes": ["BoltzTraP2 interpolated the bands from 1972 irreducible k-points. The sums over the Fermi surface are at 300 K, without spin–orbit coupling. The plasma frequency is Drude's, unscreened. All electrons are taken to have one mean free path λ, which isn't calculated. Correlations that make electrons heavier are left out."], "structure": {"cell": {"a": 3.18, "b": 4.5, "c": 18.056}, "sites": [["Ta", "4e", 0, 0.25, 0.0626], ["Mo", "4e", 0, 0.25, 0.3093], ["Mo", "4e", 0, 0.25, 0.5658], ["Mo", "4e", 0, 0.25, 0.8126]], "relaxed_in": "r²SCAN", "starting_structure": "a calculated one from the Alexandria database"}, "values": {"plasma_frequency_eV": 6.39, "rms_fermi_velocity_1e5_m_per_s": 7.89, "resistivity_times_mean_free_path_1e-16_ohm_m2": 10.2, "lowest_plasma_frequency_eV": 5.4, "highest_plasma_frequency_eV": 7.07, "resistivity_times_mean_free_path_along_best_axis_1e-16_ohm_m2": 8.26, "resistivity_times_mean_free_path_along_worst_axis_1e-16_ohm_m2": 13.9}, "ground_state": {"method": "r²SCAN", "program": "dft", "energy_above_hull_meV_per_atom": 1, "magnetic_order": "none"}, "notes_on_the_results": {"notes": ["The plasma frequency is 7.07 eV along b, 6.58 along a and 5.40 along c, with a root mean square of 6.39. On their own k-mesh, these sums have 0.41 states per eV and atom at the Fermi level.", "The resistivity times λ is 8.26 × 10⁻¹⁶ Ω m² along b, 9.82 along a and 13.9 along c, with a harmonic mean of 10.2."]}, "run_times": {"this_property": ["r²SCAN single point with band energies (8 atoms, 400 k-points, bands at 120 k-points): 23 s on 4 vCPUs (Intel Xeon).", "r²SCAN single point with band energies, 7 runs (8 atoms, 400 k-points): from 9 s (bands at 320 k-points) to 24 s (bands at 986 k-points) on 16 vCPUs, summing to 1.8 min.", "BoltzTraP2, band interpolation and Boltzmann transport, 4 runs (8 atoms, 10 bands): from 14 s (120 irreducible k-points) to 30 s (1,972 irreducible k-points) on 4 vCPUs (AMD EPYC), summing to 75 s.", "Together these used 35 vCPU-minutes."]}}